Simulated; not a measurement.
{"fragment": "O2", "formula": "O2", "covered_by": "hfac*, 3 in the cell, or 1.6 a nm²", "abbreviations": {"hfac": "hexafluoroacetylacetonate, C5HO2F6"}, "face": "Ir(211)", "about": "Part of a network of reactions for the thermal atomic layer deposition of Ir on itself. The slab was cut from the crystal at rev-vdW-DF2's lattice (a = 3.859 Å), and is 8.5 Å thick, with its lowest 50% of atoms held. It has (111) terraces three atoms wide, between (100) steps. In rev-vdW-DF2's tests of this slab with Cl, CO and an adatom, a finer k-mesh than the energies' moved an energy of adsorption by up to 0.008 eV (0.4%), a wider cell (where the site was the same) by 0.009 eV (0.5%), and more held layers by 0.02 eV (1.2%), where the percentages are of those energies' mean size.", "method": "Plane-wave PAW DFT in our DFT code. rev-vdW-DF2 made the structures and vibrations, from starts that learned potentials proposed, and r²SCAN+rVV10, optB88-vdW and RPBE are single points on those structures. optB88-vdW is close kin to rev-vdW-DF2, so their agreement shows little. RPBE has no dispersion, so it binds large fragments too weakly, to the slab and to each other. A star marks what is adsorbed. Energies are electronic, with no zero-point energy unless they say so. PET-MAD ran with D3 dispersion. The slab is Ir120, with its lowest 60 atoms held, in a cell of 1.82 nm² by 27.5 Å, with a dipole correction. Its k-mesh is 2×2 shifted for structures and 2×2 shifted for energies, which are extrapolated from a Gaussian smearing of 0.2 eV. Each energy had a search for lower electronic states. rev-vdW-DF2's also tested for a magnet, and the other methods have spin only where it found one. In a bond or a structure the slab's atoms are marked (s) and the layer's (l), and z is from the slab's highest atom under the layer alone. Atoms count as bonded within 1.22 times the sum of their covalent radii plus 0.1 Å, and hollows of different stacking aren't told apart. Wavenumbers are with the slab held still, so by the reduced mass the stretch of a bond to one of its atoms is too low, by up to about half where that atom is much the lighter. The layer is held still too, so the stretch of a heavy atom's bond to one of its light atoms can be several times too low. The layer's copies are spectators, and whatever the equation names is added to them. Every structure has that same count, which stay whole on the slab but are arranged anew, and its energy is taken against the layer alone, as its own search arranged it, which needn't be the lowest way. What is added can squeeze the spectators into the rest of a small cell, which can cost more than on a wide face at this coverage. Only a metal atom that is added, bare or in a complex, may bond to spectators, and not if one of its ligands is their like. Any other bond to one counts as another species, and so as another step. Whether such a layer would form, or last at a process's temperature, isn't tested here.", "the_layer_alone_in_rev-vdW-DF2": {"copies_by_their_bonds": {"C to 1 Ir (×2); O to 1 Ir (×2)": 2, "C to 1 Ir (×2); O to 1 Ir": 1}}, "known_errors": ["Against 9 binding energies of H, O and small molecules on Ru, Rh and Ir, derived from measurements, the mean absolute error was 0.33 eV (29% of the mean size) in rev-vdW-DF2, 0.49 (43%) in r²SCAN+rVV10, 0.33 (29%) in optB88-vdW and 0.29 (25%) in RPBE. In rev-vdW-DF2, all of them were too strong. RPBE's error is mostly that of NH₃ and two alkanes, which it binds too weakly or not at all. In rev-vdW-DF2, 7 differences between them of over 0.2 eV (0.61 on average) were 25% off, and 100% had the right sign. So rev-vdW-DF2 missed our pass mark (0.2 eV and 25%, with differences under 50% off and 85% right in sign). Trends between faces are barely tested. No measured case had a halogen, a precursor or a large ligand, or was on Mo or a compound.", "That check is of clean faces. Among spectators only two values were checked, water's binding among O on Ru and CO's barrier to burning among O on Rh (with 0.44 of a layer, against the measured 0.5), and the mean absolute error was 0.18 eV (20% of the mean size) in rev-vdW-DF2, 0.33 (37%) in r²SCAN+rVV10, 0.18 (21%) in optB88-vdW and 0.27 (30%) in RPBE. These are too few for a pass.", "A lower arrangement may exist. A fragment that is no step's reactant has seldom had such a start.", "Of 161 random states and tops on covered faces, a search twice as long from another seed found one lower by over 0.1 eV for 29 (18%), by 1.12 eV at most, and only a higher one for 25. It found one for 1 of the 2 that had none.", "In 14 random cases with no spin in the narrower cells, VASP's r²SCAN+rVV10 gave the saddles' heights over their two ends within 0.008 eV of this program's on average (1.0% of their mean size), and 0.04 eV at worst."], "search": "The learned potential PET-MAD relaxed 56 starts, and then 48 changes to the lowest. The starts brought the free molecule down onto the layer or into a hole in it, or took its poses from the clean face, so a lower form may lie behind a barrier. Another learned potential relaxed the lowest again. DFT relaxed 5 of the proposed structures. The given state is from one that was taken from the path of a step.", "reaction": "O2(g) → O2*", "its_energy_eV": {"covered": {"rev-vdW-DF2": -2.8, "r²SCAN+rVV10": -2.77, "optB88-vdW": -2.73, "RPBE": -2.23, "range": "0.57 eV, 22% of their mean size (0.07 eV without RPBE)", "signs": "agree"}}, "in_rev-vdW-DF2": {"bonded": "O to 1 Ir (×2)", "bonds_to_the_slab_Å": {"O1–Ir(s)": [1.92], "O2–Ir(s)": [1.92]}, "own_bonds_Å": {"O1–O2": 1.45}, "bader_charge_e": -0.7, "bader_charges_e": {"O1": -0.35, "O2": -0.35}, "work_function_eV": {"the_layer_alone": 5.92, "with_it": 5.93}, "wavenumbers_cm-1": "85 258 277 388 572 588", "to_the_nearest_spectators_Å": ["O1–O(l) 3.72", "O2–F(l) 3.88", "O1–F(l) 4.50"], "structure_Å": "O1 0.00 0.00 1.72; O2 0.29 -1.42 1.72; Ir(s) -0.63 0.51 -0.02; Ir(s) -0.09 -2.15 -0.02; O(l) -1.45 3.41 1.98; F(l) 3.03 -3.39 3.64; F(l) 3.18 2.42 3.78"}, "notes": ["So that value says nothing of the layer's effect, and isn't given."], "run_times": ["a search for a fragment's layers with the learned potential PET-MAD (218 atoms): 7,757 s on 16 vCPUs (AMD EPYC).", "anneals by molecular dynamics, and relaxations with a learned potential, and not DFT (162 atoms): 133 s on one shared H100.", "relaxations with a learned potential, and not DFT, 2 runs (162 to 164 atoms): 2 to 3 s each on one shared H100.", "rev-vdW-DF2 relaxation of a slab in our DFT code, 9 runs (162 to 164 atoms): 387 to 1,203 s each on 16 vCPUs (AMD EPYC, Intel Xeon).", "rev-vdW-DF2 single point on a slab in our DFT code, with a search for lower electronic states, 4 runs (162 to 164 atoms): 148 to 1,115 s each on 16 vCPUs (AMD EPYC, Intel Xeon).", "a search for a fragment's poses with the learned potential PET-MAD (122 atoms): 337 s on 16 vCPUs (Intel Xeon).", "a search for a fragment's poses among spectators with the learned potential PET-MAD (164 atoms): 769 s on 16 vCPUs (Intel Xeon).", "r²SCAN+rVV10 single point on a slab in our DFT code, with a search for lower electronic states, 2 runs (162 to 164 atoms): 319 to 539 s each on 16 vCPUs (AMD EPYC, Intel Xeon).", "optB88-vdW single point on a slab in our DFT code, with a search for lower electronic states, 2 runs (162 to 164 atoms): 110 to 113 s each on 16 vCPUs (AMD EPYC).", "RPBE single point on a slab in our DFT code, with a search for lower electronic states, 2 runs (162 to 164 atoms): 102 to 130 s each on 16 vCPUs (AMD EPYC).", "rev-vdW-DF2 force constants of an adsorbate by finite differences in our DFT code (164 atoms): 1,002 s on 16 vCPUs (Intel Xeon)."]}